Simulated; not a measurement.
{"formula": "PdSnS3", "space_group": "C2/m", "property": "large polarons", "method": {"name": "r²SCAN+rVV10, by Fröhlich's model and Feynman's solution of it, from the band masses, the Born charges and the vibrations at Γ, with the response to a field in r²SCAN", "program": "dft", "known_error": "In our tests on six simple semiconductors and halides, the electrons' coupling lay within 20% of the value that follows from measurements in five (listed by Devreese, arXiv:cond-mat/0004497) and was half of it in CuCl (whose measured phonon we took from memory), and holes, edges of d or f bands and compounds of Pb, Bi or Po weren't tested."}, "notes": ["Spin–orbit coupling is left out. Where an edge is made of the levels of Sn, other than s levels, it can change that carrier's mass severalfold, and the other values change with the mass.", "Masses are in electron masses, at the polar phonons' energy from each band edge, and α is the Fröhlich coupling. The model leaves out short-range forces, which can trap a carrier whatever its α.", "Here k is in the reciprocal vectors of the cell that is given.", "The remaining notes are on the crystal's structure and ground state.", "The gap in r²SCAN+rVV10 is typically 20 to 30% too narrow, by our tests."], "caution": "Some of these results are doubtful; see the notes after them.", "structure": {"cell": {"a": 14.735, "b": 3.595, "c": 9.247, "beta": 107.76}, "sites": [["Pd", "4i", 0.1193, 0, 0.4732], ["Sn", "4i", 0.4127, 0, 0.1864], ["S", "4i", 0.1324, 0, 0.9915], ["S", "4i", 0.3184, 0, 0.3606], ["S", "4i", 0.4154, 0, 0.6992]], "relaxed_in": "r²SCAN+rVV10", "starting_structure": "a guess, made by putting other elements into another crystal's structure, and relaxing or resizing it with learned potentials"}, "values": {"electron_frohlich_coupling": 0.353, "electron_polaron_binding_meV": 10.0, "electron_polaron_mass_m_e": 0.46, "hole_frohlich_coupling": 0.621, "hole_polaron_binding_meV": 18, "hole_polaron_mass_m_e": 1.4, "mean_longitudinal_polar_phonon_meV": 29}, "ground_state": {"method": "r²SCAN+rVV10", "program": "dft", "energy_above_hull_meV_per_atom": 88, "magnetic_order": "none"}, "notes_on_the_results": {"notes": ["ε∞ is 7.45 and ε₀ is 8.96, and 1/ε∞ − 1/ε₀, as a mean over directions, is 0.0224. The longitudinal polar modes that screen most lie between 13 and 47 meV. One mean stands for them only roughly.", "Electrons, at a point near k = (0.03, 0.24, 0.49): the conductivity mass is 0.43, and α uses ⟨√m⟩² = 0.46. Summed over the polar modes, α is 0.35, and with a mean phonon of 28 meV the length √(ħ/2mω) is 17.1 Å. The polaron is bound by 10 meV, and its mass is 0.46. By direction and band, the masses run from about 0.29 to 1.2 or more, so one mass stands for them only roughly.", "Holes, at the zone-boundary point k = (0, 0, 0.5): the conductivity mass is 1.3, and α uses ⟨√m⟩² = 1.5. Summed over the polar modes, α is 0.62, and with a mean phonon of 29 meV the length √(ħ/2mω) is 9.5 Å. The polaron is bound by 17.9 meV, and its mass is 1.4.", "Each band within 0.12 eV of an edge is calculated out to 0.4 Å⁻¹ from it, and interpolated smoothly between the calculated directions. The conductivity mass is from the carriers' mean squared speed in those bands, by Boltzmann's weights. Their kT is set to two fifths of the phonons' energy, so that a parabolic band's current would be carried at that energy.", "For the coupling and the range of masses, a band is taken as a parabola in each direction, which understates α and the polaron's mass where it flattens further out. Where it doesn't reach the phonons' energy, the parabola is fitted where it comes nearest to that, and is rough. In the coupling, a split-off band counts by its Boltzmann factor at 300 K, or is left out if it's over 0.04 eV away and flat in some direction. A polaron's mass is the conductivity mass times the factor that Feynman's whole solution gives for the ellipsoid that best fits its band.", "With so narrow a calculated gap, ε∞ and a light band's mass can be far off, and the polarons' values with them."]}, "run_times": {"this_property": ["r²SCAN+rVV10 finite-difference Γ-point phonons with their ground state (10 atoms, 60 k-points): 27 s on 16 vCPUs (AMD EPYC).", "r²SCAN DFPT permittivity and Born charges with their ground state (10 atoms, 60 k-points, further k-points of its own for the field's response): 31 s on 16 vCPUs (Intel Xeon).", "r²SCAN+rVV10 single point with band energies, 2 runs (10 atoms, 60 k-points): 23 s (bands at 393 k-points) and 33 s (bands at 105 k-points) on 16 vCPUs (Intel Xeon).", "Together these used 30 vCPU-minutes."]}}